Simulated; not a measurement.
{"film": "amorphous Ga–Zn oxide (Ga:Zn = 2:1)", "defect": "one added H", "method": "Plane-wave PAW DFT in VASP 6.6.1, with the potentials In_d, Ga_d_GW, Zn, O and H, at 450 eV, in a periodic amorphous cell of about 72 metal atoms, made self-consistent at the one k-point (¼, ¼, ¼). Each run begins with a rough one in PBEsol, which in a charged cell gives a BRMIX warning, as it starts from neutral atoms. Every run is a single point at a structure that r²SCAN relaxed in our DFT code, in a cell that a learned potential had quenched. A defect's structure is a minimum from a search about one site. It needn't be the lowest there, nor its charge the stable one. The cell has one defect for about 100 O, and a uniform background cancels any charge. Its O are matched to the perfect film's by the least movement, which also names any vacant site, and a distance from the defect is from the nearest of that site and its H. The O K edge is the absorption of X-rays by one O's 1s electron, in the dipole approximation, as the mean of three polarisations. The cell is made self-consistent, without spin, with a whole 1s electron or half of one taken from that O and from the cell, in the meta-GGA r²SCAN or LAK. With that density held, the empty levels are found at four special k-points. A line's energy is its level, plus the cost in total energy of the whole hole in the same functional, plus one constant for each method, which puts crystalline ZnO's highest peak at 537.6 eV, the median of seven published spectra, which span 1.1 eV. Lines are Gaussians, 1 eV wide at half height, and there are no vibrations or excitations of a second electron. Everything is for 528 to 548 eV. The edge is where the cross-section first reaches 0.25 Mb, the mean energy is weighted by it, and a peak is a maximum that stands out by 3% of the highest. An initial-state shift is the depth of r²SCAN's 1s level with no hole, less the mean in the perfect cell. For that, the levels of the half of the atoms that lie furthest from the defect are aligned with the perfect cell's. The O is the hydroxyl's, or at a vacancy the one within 4 Å whose level the vacancy changes most, up or down. It's compared with the O at the same site of the perfect film. A film's spectrum would be the mean over all its O. The initial-state shifts aren't corrected for the charged defect's periodic images or background. In, Ga and Zn count as bonded to O within 2.65, 2.35 and 2.5 Å, and to H within 2.45, 2.2 and 2.25, and H to O within 1.3.", "film's_making": "The film is modelled by 8 cubic, periodic and stoichiometric cells of 168 atoms, with no surface and no hydrogen of their own. A learned potential cooled each from a melt, at 10 K/ps from 1,900 to 700 K, at no pressure. r²SCAN relaxed the cells to zero pressure, though a cube keeps a shear stress of about 1 GPa, and aged them: it put a vacancy (neutral, and +2) or a proton at each O, or a hydride beside each metal atom, relaxed, undid that and relaxed again, and kept any form that was over 0.04 eV lower with no O–O or metal–metal bond. A wider search can still find lower ones. A sputtered or ALD film isn't made so, and its structure may differ.", "known_errors": "At three sites in r²SCAN with a whole hole, a 3×3×3 mesh in place of the four k-points changed the cross-section by 1% on average, and moved the edge and peaks by at most 0.1 eV, though a faint peak can come or go. No larger cell was tried, and no second code has repeated a spectrum.", "lab_check": "Six measured peaks of crystalline β-Ga₂O₃, In₂O₃ and Mg(OH)₂ were compared with our nearest ones. On the scale that we had fixed beforehand, from the highest peaks of ZnO and MgO, r²SCAN's with a whole hole were 1.0 eV off on average, or 30% of the peaks' spacing, which misses our bar of 15%. That matched different peaks of MgO, so after seeing the spectra we set the scale here on ZnO alone. On it the miss is 0.5 eV (15%) with a whole hole in either functional, which is no fresh test. Half a hole does as well on the oxides, but gives no separate first peak in the hydroxide. The heights weren't checked, and we found no measured spectrum of a film like these or of a defect.", "series": "O K edges: added H atoms in amorphous Ga–Zn oxide (Ga:Zn = 2:1)", "cell": {"name": "cell 5, site 133", "atoms_with_no_defect": "Ga48 Zn24 O96", "side_Å": 12.79, "film's_density_g/cm³": 5.08}, "charge": "+1", "hydrogen_is": "a hydroxyl", "atoms_within_4_Å_of_the_defect_or_described_below,_by_their_numbers_in_this_cell,_xyz_in_Å": "H 168: 0.00 0.00 0.00; O 80: -0.29 0.83 0.41; O 143: -1.34 -0.95 -1.21; Ga 40: -2.19 0.59 -0.41; Zn 51: 1.00 2.24 -0.26; Zn 68: -0.14 0.46 2.47; O 94: 1.61 -0.58 2.13; Ga 16: -1.11 -2.67 -0.54; O 135: 0.86 -0.34 -2.88; O 161: -1.66 1.39 -2.11; Ga 24: 2.87 -0.77 0.82; O 133: -0.72 -2.72 1.27; Ga 38: -0.96 -0.13 -3.02; O 111: 2.55 -1.85 -0.67; Zn 55: 1.51 -2.06 -2.31; O 160: -1.64 -0.73 2.95; O 105: 2.16 2.15 -1.80; O 101: -3.58 -0.43 0.37; O 124: -2.99 2.01 0.49; O 153: 1.50 3.10 1.36; O 98: 0.09 -3.27 -1.75; O 146: 3.78 0.78 0.43; O 74: -0.10 3.84 -0.88; Ga 4: 2.14 0.92 -3.18; O 109: -0.71 2.16 3.25; Ga 32: -1.12 3.12 -2.24", "about_this_form": ["A wider search in r²SCAN has since found a lower form at this site and charge."], "O": "atom 80", "is": "a hydroxyl's O", "neighbours_(and_how_many_O_each_metal_has)": "Zn at 2.03 Å (4 O), Ga at 2.09 Å (5 O), Zn at 2.09 Å (4 O); H at 0.973 Å", "from_the_defect_Å": 0.97, "in_the_perfect_film": "Ga at 1.87 Å (5 O), Zn at 1.89 Å (4 O), Zn at 1.91 Å (4 O)", "moved_from_there_Å": 0.08, "initial-state_shift_in_r²SCAN_eV": 1.35, "of_which_the_change_from_the_perfect_film_eV": 2.11, "absorption_in_the_perfect_film": {"cross-section_in_Mb_at_every_0.5_eV_from_528_eV": {"r²SCAN, whole hole": "0.00 0.00 0.00 0.00 0.00 0.01 0.03 0.08 0.19 0.37 0.58 0.78 0.89 0.85 0.78 0.81 0.85 0.90 0.92 0.92 0.87 0.79 0.75 0.66 0.53 0.44 0.38 0.37 0.43 0.51 0.50 0.42 0.36 0.40 0.45 0.40 0.34 0.35 0.38 0.37 0.34", "r²SCAN, half a hole": "0.00 0.00 0.00 0.00 0.01 0.02 0.06 0.12 0.22 0.33 0.45 0.60 0.72 0.73 0.78 0.84 0.91 0.99 1.08 1.07 0.96 0.94 1.04 0.96 0.76 0.57 0.48 0.50 0.60 0.68 0.63 0.48 0.45 0.53 0.52 0.43 0.43 0.46 0.44 0.39 0.38", "LAK, whole hole": "0.00 0.00 0.00 0.00 0.00 0.01 0.04 0.11 0.23 0.43 0.62 0.78 0.86 0.82 0.79 0.81 0.85 0.89 0.88 0.87 0.82 0.74 0.70 0.59 0.47 0.41 0.35 0.36 0.44 0.52 0.49 0.40 0.36 0.41 0.43 0.38 0.34 0.36 0.37 0.35 0.32"}, "peaks_in_eV_(and_Mb)": {"r²SCAN, whole hole": "534.1 (0.90), 537.3 (0.92), 542.7 (0.52), 545.0 (0.45), 547.1 (0.38)", "r²SCAN, half a hole": "537.2 (1.09), 539.1 (1.04), 542.6 (0.68), 544.7 (0.54), 546.6 (0.46)", "LAK, whole hole": "534.0 (0.86), 536.5 (0.89), 542.6 (0.52), 544.9 (0.44), 546.9 (0.37)"}, "edge_eV": {"r²SCAN, whole hole": 532.18, "r²SCAN, half a hole": 532.13, "LAK, whole hole": 532.05}, "mean_energy_eV": {"r²SCAN, whole hole": 538.81, "r²SCAN, half a hole": 539.22, "LAK, whole hole": 538.73}}, "absorption_with_the_defect": {"cross-section_in_Mb_at_every_0.5_eV_from_528_eV": {"r²SCAN, whole hole": "0.00 0.00 0.00 0.00 0.00 0.00 0.00 0.00 0.00 0.01 0.07 0.19 0.28 0.46 0.82 1.23 1.61 1.67 1.26 0.95 0.83 0.80 0.89 0.99 0.99 0.84 0.69 0.57 0.46 0.39 0.31 0.26 0.28 0.37 0.48 0.51 0.46 0.41 0.43 0.44 0.38", "r²SCAN, half a hole": "0.00 0.00 0.00 0.00 0.00 0.00 0.00 0.00 0.00 0.01 0.04 0.09 0.18 0.33 0.51 0.69 0.94 1.13 1.22 1.32 1.21 1.09 1.08 1.11 1.18 1.15 1.05 0.93 0.80 0.60 0.41 0.34 0.38 0.49 0.59 0.60 0.53 0.53 0.58 0.53 0.44", "LAK, whole hole": "0.00 0.00 0.00 0.00 0.00 0.00 0.00 0.00 0.00 0.02 0.11 0.25 0.31 0.48 0.84 1.27 1.62 1.61 1.19 0.87 0.76 0.76 0.88 0.97 0.95 0.80 0.66 0.55 0.43 0.37 0.31 0.26 0.27 0.36 0.48 0.52 0.48 0.41 0.41 0.42 0.37"}, "peaks_in_eV_(and_Mb)": {"r²SCAN, whole hole": "536.3 (1.71), 539.7 (1.01), 545.4 (0.51)", "r²SCAN, half a hole": "537.5 (1.32), 540.1 (1.19), 545.3 (0.61), 547.0 (0.58)", "LAK, whole hole": "536.2 (1.68), 539.7 (0.98), 545.4 (0.52)"}, "edge_eV": {"r²SCAN, whole hole": 533.84, "r²SCAN, half a hole": 534.26, "LAK, whole hole": 533.49}, "mean_energy_eV": {"r²SCAN, whole hole": 539.45, "r²SCAN, half a hole": 540.24, "LAK, whole hole": 539.39}}, "change_from_the_perfect_film_eV": {"edge": {"r²SCAN, whole hole": 1.66, "r²SCAN, half a hole": 2.12, "LAK, whole hole": 1.44}, "mean energy": {"r²SCAN, whole hole": 0.64, "r²SCAN, half a hole": 1.02, "LAK, whole hole": 0.67}}, "run_times": ["r²SCAN ground state, with core levels and field gradients, in VASP, 2 runs (168 to 169 atoms): 681 to 932 s each on 16 vCPUs (AMD EPYC).", "r²SCAN single point with a core hole, and its absorption at that density, in VASP, 2 runs (168 to 169 atoms): 1,814 to 2,609 s each on 16 vCPUs (AMD EPYC).", "r²SCAN single point with half a core hole, and its absorption at that density, in VASP, 2 runs (168 to 169 atoms): 1,092 to 2,601 s each on 16 vCPUs (AMD EPYC).", "LAK single point with a core hole, and its absorption at that density, in VASP, 2 runs (168 to 169 atoms): 1,218 to 2,189 s each on 16 vCPUs (AMD EPYC).", "LAK ground state, with core levels and field gradients, in VASP, 2 runs (168 to 169 atoms): 876 to 919 s each on 16 vCPUs (AMD EPYC)."]}